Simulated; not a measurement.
{"formula": "Sc3Ti", "space_group": "P6_3/mmc", "property": "plasma frequency and Fermi velocity", "method": {"name": "r²SCAN", "program": "The DFT code and BoltzTraP2 26.3.1", "known_error": "In our tests on 28 metals, its plasma frequencies missed the measured ones by 13% in the median and were mostly too high, most of all in the magnets Fe and FeSn, at 1.7 and 2.6 times the measured."}, "notes": ["BoltzTraP2 interpolated the bands from 4004 irreducible k-points. The sums over the Fermi surface are at 300 K, without spin–orbit coupling. The plasma frequency is Drude's, unscreened. All electrons are taken to have one mean free path λ, which isn't calculated. Correlations that make electrons heavier are left out.", "These are the figures of the magnetic order that is given, and can change much with that order.", "The remaining notes are on the crystal's structure and ground state.", "r²SCAN can give a metal moments that are too large, or that the real one lacks, and can choose the wrong order."], "values": {"plasma_frequency_eV": 2.54, "rms_fermi_velocity_1e5_m_per_s": 2.16, "resistivity_times_mean_free_path_1e-16_ohm_m2": 17.1, "lowest_plasma_frequency_eV": 1.97, "highest_plasma_frequency_eV": 3.4, "resistivity_times_mean_free_path_along_best_axis_1e-16_ohm_m2": 9.83, "resistivity_times_mean_free_path_along_worst_axis_1e-16_ohm_m2": 27.3}, "structure": {"cell": {"a": 6.456, "c": 5.087}, "sites": [["Sc", "6h", 0.8292, 0.6584, 0.25], ["Ti", "2c", "1/3", "2/3", 0.25]], "relaxed_in": "r²SCAN", "starting_structure": "a calculated one from the Open Quantum Materials Database"}, "ground_state": {"method": "r²SCAN", "program": "dft", "energy_above_hull_meV_per_atom": 80, "magnetic_order": "antiferromagnetic"}, "notes_on_the_results": {"notes": ["The plasma frequency is 1.97 eV in the ab plane and 3.40 along c, with a root mean square of 2.54. On their own k-mesh, these sums have 1.22 states per eV and atom at the Fermi level.", "The resistivity times λ is 27.3 × 10⁻¹⁶ Ω m² in the ab plane and 9.83 along c, with a harmonic mean of 17.1."]}, "run_times": {"this_property": ["r²SCAN single point with band energies, 15 runs (8 atoms, 640 k-points, spin-polarised): from 20 s (bands at 98 k-points) to 65 s (bands at 320 k-points) on 16 vCPUs (AMD EPYC), summing to 12 min.", "BoltzTraP2, band interpolation and Boltzmann transport, 5 runs (8 atoms, 16 bands): from 6 s (40 irreducible k-points) to 35 s (1,520 irreducible k-points) on 4 vCPUs (AMD EPYC), summing to 67 s.", "BoltzTraP2, band interpolation and Boltzmann transport (8 atoms, 16 bands, 4,004 irreducible k-points): 2.1 min on 32 vCPUs (AMD EPYC).", "Together these used 4.3 vCPU-hours."]}}